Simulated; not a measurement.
{"formula": "SrScGe", "space_group": "P4/nmm", "property": "a calculation that gave no result", "of": {"calculation": "magnetocrystalline anisotropy", "settings": {"functional": "r2SCAN", "self-consistent": false}}, "method": {"name": "magnetocrystalline anisotropy, for the crystal as relaxed in r²SCAN", "program": "dft"}, "notes": ["The remaining notes are on the crystal's structure and ground state.", "r²SCAN can give a metal moments that are too large, or that the real one lacks, and can choose the wrong order."], "caution": "The crystal's structure or ground state is in some doubt; see the notes after the results.", "structure": {"origin_choice": 2, "cell": {"a": 4.543, "c": 7.994}, "sites": [["Sr", "2c", 0.25, 0.25, 0.3512], ["Sc", "2a", 0.75, 0.25, 0], ["Ge", "2c", 0.25, 0.25, 0.7811]], "relaxed_in": "r²SCAN", "starting_structure": "a calculated one from the Alexandria database"}, "ground_state": {"method": "r²SCAN", "program": "dft", "energy_above_hull_meV_per_atom": 36, "magnetic_order": "ferromagnetic", "kind_of_order_is_decided_in_this_method": false}, "notes_on_the_results": {"notes": ["The anisotropy is not settled, since the spins' response to spin–orbit coupling could not be solved.", "The remaining notes are on the crystal's structure and ground state.", "The magnetic order is undecided, since the lowest states are too close to rank with confidence."]}, "run_times": {"this_calculation": ["r²SCAN single point with force-theorem magnetic anisotropy, stopped by an error (6 atoms, 216 k-points, spin-polarised): 13 s on 16 vCPUs (AMD EPYC)."]}}